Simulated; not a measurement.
{"formula": "Ba2MgZrSe5", "space_group": "Cmc2_1", "property": "band gap under pressure", "method": {"name": "r²SCAN+rVV10, from cells of slightly less and more volume with the shape and atoms relaxed, at 0 K", "program": "dft", "known_error": "In our tests of r²SCAN on nine mostly stiff crystals without moments, the gap's dE/d ln V was on average 1.0 eV from the measured one and its dE/dP 7 meV per GPa, though a soft crystal's error per GPa can be many times that."}, "caution": "The crystal's structure or ground state is in some doubt; see the notes after the results.", "values": {"gap_slope_with_pressure_meV_per_GPa": -76.8, "gap_slope_with_log_volume_eV": 3.14, "least_direct_gap_slope_with_log_volume_eV": 2.8, "hydrostatic_bulk_modulus_GPa": 40.9}, "structure": {"cell": {"a": 4.189, "b": 18.417, "c": 13.256}, "sites": [["Ba", "4a", 0, 0.1082, 0], ["Ba", "4a", 0, 0.1295, 0.3767], ["Mg", "4a", 0, 0.4437, 0.2363], ["Zr", "4a", 0, 0.2114, 0.6672], ["Se", "4a", 0, 0.0637, 0.6296], ["Se", "4a", 0, 0.2833, 0.0335], ["Se", "4a", 0, 0.3057, 0.3058], ["Se", "4a", 0, 0.3524, 0.6836], ["Se", "4a", 0, 0.4978, 0.9049]], "relaxed_in": "r²SCAN+rVV10", "starting_structure": "a calculated one from the Alexandria database"}, "ground_state": {"method": "r²SCAN+rVV10", "program": "dft", "energy_above_hull_meV_per_atom": 38, "band_gap_eV": 1.03, "magnetic_order": "none"}, "notes_on_the_results": {"notes": ["With 2% less and more volume (steps of 0.02 in ln V), and the shape and atoms relaxed, the pressure changes by +0.86 and −0.78 GPa, which is a bulk modulus of 40.9 GPa. Each 1% of volume changes a by 0.21%, b by 0.43% and c by 0.36%.", "The r²SCAN+rVV10 gap changes by −63 meV when squeezed and by +62 meV when stretched, so dE/d ln V is 3.14 eV and dE/dP is −76.8 meV per GPa.", "The least direct gap changes by −56 meV when squeezed and by +56 meV when stretched, so its dE/d ln V is 2.80 eV and its dE/dP is −68.6 meV per GPa.", "The remaining notes are on the crystal's structure and ground state.", "At its size, the gap in r²SCAN+rVV10 is typically 20 to 40% too narrow, by our tests, and can be under half the real one."]}, "run_times": {"this_property": ["r²SCAN+rVV10 relaxation in a fixed cell, 6 runs (18 atoms, 80 k-points): from 14 s (1 step) to 84 s (5 steps) on 16 vCPUs, summing to 4.3 min.", "r²SCAN+rVV10 single point with band energies, 3 runs (18 atoms): from 14 s (20 k-points, bands at 21 k-points) to 24 s (20 k-points, bands at 54 k-points) on 16 vCPUs, summing to 60 s.", "Together these used 85 vCPU-minutes."]}}